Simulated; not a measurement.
{"formula": "Rb3Ca2H4F3", "space_group": "Immm", "property": "refractive index and optical absorption", "method": {"name": "r²SCAN by independent particles, moved to HSE06's gap, without excitons, local fields, phonons or spin–orbit coupling", "program": "dft", "known_error": "In our tests on 54 crystals with direct gaps over 1.2 eV, it missed the refractive index measured below the gap by 3% on average, while Abbe numbers were about a quarter too high, and absorption near the edge was often only half the measured."}, "notes": ["The onsets rest on HSE06's gap, which is too narrow in such halides, and leave out excitons, which lower a real edge and so take back part of that error. In our tests on five, that gap lay from 1.5 eV under the measured edge of absorption to 0.3 above it.", "Coordinates of k are in the reciprocal axes of the conventional cell.", "The remaining notes are on the crystal's structure and ground state.", "The gap in r²SCAN is typically 20 to 30% too narrow, by our tests."], "values": {"refractive_index_at_long_wavelengths": 1.57, "electronic_permittivity": 2.45, "refractive_index_at_589_nm": 1.59, "refractive_index_at_589_nm_by_polarisation": {"along a": 1.6, "along b": 1.59, "along c": 1.59}, "birefringence_at_long_wavelengths": 0.012, "birefringence_at_589_nm": 0.015, "abbe_number": 30, "onset_of_direct_absorption_at_1_per_μm_eV": 5.0, "onset_above_band_gap_eV": 0.06, "onset_of_direct_absorption_at_10_per_μm_eV": 5.15, "direct_absorption_at_589_nm_per_μm": 0, "efficiency_of_an_ideal_solar_cell_0.5_μm_thick_by_direct_absorption_percent": 0.0}, "structure": {"cell": {"a": 4.461, "b": 4.462, "c": 23.573}, "sites": [["Rb", "2a", 0, 0, 0], ["Rb", "4i", 0, 0, 0.1848], ["Ca", "4i", 0, 0, 0.4054], ["H", "4i", 0, 0, 0.3076], ["H", "4j", 0.5, 0, 0.4059], ["F", "2c", 0.5, 0.5, 0], ["F", "4j", 0.5, 0, 0.093]], "relaxed_in": "r²SCAN", "starting_structure": "a calculated one from the Alexandria database"}, "ground_state": {"method": "r²SCAN", "program": "dft", "energy_above_hull_meV_per_atom": 1, "magnetic_order": "none"}, "notes_on_the_results": {"notes": ["Every transition is moved up by 0.68 eV, which makes the least direct gap 4.98 eV, as in HSE06. The band gap in HSE06 is 4.93 eV, and without phonons nothing is absorbed between the two.", "The transition across r²SCAN's least direct gap, at a point near k = (0.48, 0, 0.91), is weak: its Kane energy 2|p|²/m is 0.49 eV, as a mean over polarisations (0.01 along a, 0.00 along b and 1.5 along c). The first transition at that point whose mean Kane energy is 1 eV or more lies 0.09 eV higher.", "Some polarisation reaches 1 per μm at 4.98 eV, and at 5.25 eV all of them do, a spread of 0.27 eV. By axis, it is first reached at 5.00 eV along a, 5.25 eV along b and 4.98 eV along c.", "Up to 12 eV, the mean ε₂, smoothed by 0.1 eV, has 5 peaks, of which the lowest in energy and the most prominent are 1.5 at 5.9 eV, 2.2 at 6.7 eV, 1.9 at 9.2 eV and 1.6 at 10.9 eV."]}, "run_times": {"this_property": ["HSE06 single point with band energies (12 atoms, 25 k-points, bands at 10 k-points): 19 s on 16 vCPUs (Intel Xeon).", "r²SCAN single point with independent-particle optics (12 atoms, 80 k-points, 40-point k-mesh for the optics, 92 bands, k·p interpolation between the k-points): 59 s on 4 vCPUs (Intel Xeon).", "r²SCAN single point with independent-particle optics (12 atoms, 80 k-points, 1 k-point for the optics, 35 empty bands): 21 s on 4 vCPUs (Intel Xeon).", "Together these used 10 vCPU-minutes."]}}